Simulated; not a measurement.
{"formula": "U3Np2P2", "space_group": "C2/m", "property": "Mössbauer parameters", "of": {"nucleus": "237Np"}, "method": {"name": "r²SCAN", "program": "dft", "known_error": "In our tests its isomer shifts missed 6 measured ones by 6 mm/s on average, of a range of 92."}, "notes": ["The parameters are for atoms at rest. They are calculated with harder PAW data than usual. Velocities are for the γ ray of 59.54 keV. The coupling is eQVzz, for the ground level's tabulated quadrupole moment Q of +3886 mb (Stone, IAEA, INDC(NDS)-0833, 2021).", "The isomer shift is against NpAl₂, from the density at the nucleus by a straight line that is fitted to the measured shifts of 6 sites. So few sites, of which only one is in a metal, make the known error itself unsure. The one of Np(VI) was missed by 16 mm/s when it was left out of the fit. We haven't compared this nucleus's calculated couplings with measured ones.", "Spin–orbit coupling is left out, which can move the gradients at and beside U and Np. In our tests it moved some heavy elements' by next to nothing, and Bi's in Bi₂Se₃ by over half.", "The gradients are those of the magnetic state, whose order, uneven filling of the orbitals or slight distortion can give a site a gradient or an asymmetry that the structure's symmetry forbids.", "The remaining notes are on the crystal's structure and ground state.", "A partly filled 5f shell has several states in r²SCAN, and a calculation can end in one that is up to 0.1 eV per atom above the lowest, with another gap and another ranking of the magnetic orders. In our tests, r²SCAN's volumes for metals with moments on uranium, plutonium or americium ran from 6% too small to 15% too large.", "The ground state's moments on uranium and neptunium are the spins alone, without the orbital moments that spin–orbit coupling brings. The real moments on uranium and neptunium, and their order, may be quite different, and in many such metals they vanish.", "DFT can miss strong correlation in the 5f bands of uranium and neptunium, so the real states at the Fermi level may be quite different.", "r²SCAN can give a metal moments that are too large, or that the real one lacks, and can choose the wrong order."], "caution": "The crystal's structure or ground state is in some doubt; see the notes after the results.", "structure": {"cell": {"a": 10.836, "b": 3.78, "c": 6.873, "beta": 101.18}, "sites": [["U", "2a", 0, 0, 0], ["U", "4i", 0.3547, 0, 0.2286], ["Np", "4i", 0.1136, 0, 0.5223], ["P", "4i", 0.3472, 0, 0.7773]], "relaxed_in": "r²SCAN", "starting_structure": "a calculated one from the Alexandria database"}, "values": {"sites": {"Np": {"isomer_shift_mm_per_s": 7, "quadrupole_coupling_mm_per_s": null}}}, "ground_state": {"method": "r²SCAN", "program": "dft", "energy_above_hull_meV_per_atom": 212, "magnetic_order": "antiferromagnetic"}, "notes_on_the_results": {"notes": ["At Np the calculation gives a quadrupole coupling eQVzz of −40.41 mm/s, from Vzz = −20.7 at 36° to its shortest bond (to Np) and η = 0.85, with Vzz in 10²¹ V/m².", "No quadrupole coupling is given as a value, since the f shell may be partly filled, and this calculation can't be relied on for which of its orbitals are filled.", "No hyperfine field is given, since at Np it usually comes mostly from the 5f electrons' orbital moment, which needs spin–orbit coupling.", "The remaining notes are on the crystal's structure and ground state.", "Spin–orbit coupling takes the ground state's density of states at the Fermi level from 0.81 to 1.41 per eV per atom. So large a change may come from a sharp peak, and is then unreliable."]}, "run_times": {"this_property": ["r²SCAN single point with electric field gradients (14 atoms, 756 k-points, spin-polarised, 800 eV cutoff): 8.0 min on 32 vCPUs (Intel Xeon).", "r²SCAN single point with electric field gradients (14 atoms, 375 k-points, spin-polarised, 800 eV cutoff): 8.9 min on 16 vCPUs (Intel Xeon).", "Together these used 6.7 vCPU-hours."]}}